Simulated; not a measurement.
{"formula": "Li3MnCr2S6", "space_group": "C2/m", "property": "effective masses", "method": {"name": "r²SCAN without spin–orbit coupling or phonons, as the bare bands' conductivity masses, averaged over each edge's carriers at 300 K", "program": "The DFT code and BoltzTraP2 26.3.1", "known_error": "Our tests don't cover masses that fail their checks, or that are from a gap under 0.1 eV."}, "notes": ["Carrier masses, by BoltzTraP2 on the DFT code's bands in r²SCAN without spin–orbit coupling, whose gap is 0.08 eV. They are averaged over the carriers in all of a band edge's valleys at 300 K, with one relaxation time. Below, k is in the reciprocal axes of the conventional cell. The figures in these notes are only a guide, and aren't given as values.", "The remaining notes are on the crystal's structure and ground state.", "r²SCAN can choose the wrong magnetic order, or give one to a crystal that really has none."], "caution": "Some of these results are doubtful; see the notes after them.", "structure": {"cell": {"a": 6.161, "b": 10.478, "c": 6.338, "beta": 109.55}, "sites": [["Li", "2a", 0, 0, 0], ["Li", "4g", 0, 0.3406, 0], ["Mn", "2d", 0, 0.5, 0.5], ["Cr", "4h", 0, 0.1655, 0.5], ["S", "4i", 0.2285, 0, 0.7369], ["S", "8j", 0.2407, 0.3338, 0.7182]], "relaxed_in": "r²SCAN", "starting_structure": "a calculated one from the Alexandria database"}, "values": {"electron_mass_mₑ": null, "hole_mass_mₑ": null}, "ground_state": {"method": "r²SCAN", "program": "dft", "energy_above_hull_meV_per_atom": 24, "magnetic_order": "ferromagnetic", "kind_of_order_is_decided_in_this_method": false}, "notes_on_the_results": {"notes": ["Electrons, whose edge lies at a point near k = (0.25, 0.61, 0.26): 0.83 mₑ at 4° from [101], 2.16 at 2° from [10−1] and 4.21 along b, with a harmonic mean of 1.58. Their density-of-states mass, that of one band with both spins which would hold as many carriers as all their valleys do, is 2.55 mₑ. At the edge's own wavevector, the next band of its spin lies 1.29 eV higher. Among the states within 0.1 eV of the edge, that vertical distance falls to about 1.12 eV. The other spin's edge lies about 0.98 eV higher.", "Holes, whose edge lies at a point near k = (0.35, 1, −0.01): 0.77 mₑ at 7° from a, 1.77 along b and 4.51 at 7° from the normal to the ab plane, with a harmonic mean of 1.44. Their density-of-states mass, that of one band with both spins which would hold as many carriers as all their valleys do, is 1.67 mₑ. At the edge's own wavevector, the next band of its spin lies 1.10 eV lower. Among the states within 0.1 eV of the edge, that vertical distance falls to about 0.74 eV. The other spin's edge lies about 0.67 eV lower.", "With a gap under 0.1 eV the masses are unsure, since a slight error in the levels could close it, or change a light mass greatly.", "The remaining notes are on the crystal's structure and ground state.", "The magnetic order is undecided, since the lowest states are too close to rank with confidence.", "The gap depends on the order: in r²SCAN and on the same k-points, another state, with opposed spins and no net moment, has a gap that is 0.31 eV wider.", "Calculated moments can open a gap as narrow as this crystal's in one that is really a metal, as r²SCAN's do in TaSe₂, though a real gap may also be wider."]}, "run_times": {"this_property": ["r²SCAN single point with band energies, 6 runs (12 atoms, 6×6×6 k-mesh, spin-polarised): from 12 s (bands at 2 k-points) to 24 s (bands at 256 k-points) on 16 vCPUs, summing to 1.7 min.", "BoltzTraP2, band interpolation and Boltzmann transport (12 atoms, 2 bands, 577 irreducible k-points): 5 s on 4 vCPUs (Intel Xeon).", "Together these used 28 vCPU-minutes."]}}